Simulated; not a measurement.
{"material": "amorphous Hf₈₂Sc₁₈ oxynitride with 24% N", "nominal_atomic_percent": {"Hf": 30.31, "N": 15.13, "O": 47.91, "Sc": 6.65}, "how_its_cells_were_made": "The learned potential PET-MAD-S 1.6 cooled 6 melts of about 101 atoms (starting temperature 4200 to 4500 K) at 93 to 99 K/ps, with its pressure corrected to DFT's, to 45% of their starting temperature, and then to 300 K in a few ps. VASP, in r²SCAN+rVV10 without spin, then relaxed each glass's atoms and volume at 0 K. Springs kept the hot anions from pairing. So fast a quench leaves more disorder than a real glass has, and the composition may really crystallise or unmix.", "cell": "Number 3 of 6. One cell's values scatter about the glass's.", "atoms_in_the_cell": {"Hf": 32, "N": 16, "O": 49, "Sc": 6}, "structure": {"method": "A learned potential's quench, last relaxed in r²SCAN+rVV10 by our DFT code.", "cubic_cell_side_angstrom": 10.915, "positions_angstrom": {"Hf": [[5.84, 8.79, 6.93], [10.18, 10.46, 0.05], [9.02, 4.12, 4.93], [3.85, 6.29, 7.38], [0.12, 5.82, 8.14], [7.79, 6.0, 7.53], [1.31, 6.21, 5.03], [6.06, 1.66, 3.25], [2.48, 3.28, 7.27], [5.84, 3.3, 6.81], [1.14, 2.6, 10.61], [5.98, 9.47, 3.27], [9.72, 8.64, 6.72], [6.01, 6.4, 10.11], [2.79, 1.29, 2.6], [2.5, 9.02, 1.26], [5.59, 9.76, 0.19], [3.93, 3.87, 4.3], [3.86, 0.73, 9.37], [9.7, 5.15, 0.15], [9.5, 2.77, 8.59], [7.54, 0.18, 8.15], [2.36, 6.14, 10.16], [3.74, 7.2, 3.62], [3.88, 0.65, 5.82], [4.01, 3.39, 0.67], [2.13, 8.84, 6.97], [6.66, 3.45, 9.94], [9.24, 0.24, 3.73], [9.17, 7.49, 2.4], [8.5, 8.12, 9.82], [6.82, 6.68, 4.67]], "N": [[9.59, 7.28, 8.16], [9.27, 2.36, 3.97], [7.32, 7.93, 3.13], [4.38, 2.84, 2.55], [3.05, 7.1, 5.65], [5.63, 4.76, 0.36], [10.7, 1.26, 9.91], [8.68, 10.07, 9.54], [5.66, 2.57, 4.99], [4.48, 8.7, 2.14], [8.58, 3.21, 10.47], [0.41, 7.94, 5.67], [2.77, 1.66, 0.57], [2.71, 2.38, 5.2], [5.78, 10.74, 9.28], [2.61, 5.32, 3.56]], "O": [[6.19, 0.03, 1.65], [8.39, 7.12, 5.87], [2.17, 2.12, 8.93], [4.29, 2.06, 7.5], [8.19, 5.38, 3.67], [7.23, 2.39, 8.15], [2.24, 4.41, 0.46], [1.86, 7.08, 8.28], [10.9, 0.29, 4.88], [9.43, 4.54, 7.25], [1.37, 5.05, 6.68], [4.24, 6.79, 9.49], [2.66, 7.1, 0.85], [5.39, 8.36, 4.88], [9.36, 1.06, 7.6], [5.33, 5.63, 3.63], [5.06, 2.3, 10.22], [4.43, 0.36, 3.77], [0.32, 9.66, 7.66], [8.16, 5.8, 9.65], [7.18, 2.97, 2.1], [4.17, 4.47, 6.34], [5.56, 10.74, 6.5], [1.27, 2.51, 2.91], [3.01, 4.72, 8.68], [0.56, 2.43, 6.94], [9.47, 0.51, 1.73], [4.06, 8.46, 7.62], [9.4, 8.44, 0.68], [1.79, 10.5, 2.54], [7.87, 9.64, 6.79], [10.66, 3.55, 1.08], [7.25, 4.62, 6.0], [5.82, 6.64, 6.59], [9.92, 9.16, 3.39], [6.15, 4.84, 8.5], [6.87, 7.69, 8.49], [3.63, 10.05, 10.72], [0.01, 4.55, 4.45], [1.92, 7.96, 3.19], [2.56, 10.02, 5.37], [2.73, 10.82, 7.78], [8.15, 5.93, 1.19], [10.58, 6.01, 1.97], [7.28, 0.1, 4.01], [0.08, 4.02, 9.29], [0.94, 9.5, 0.04], [0.27, 6.27, 10.17], [6.68, 8.08, 0.06]], "Sc": [[0.96, 9.46, 4.14], [6.72, 4.94, 2.16], [0.65, 0.67, 8.02], [9.04, 2.45, 1.55], [0.55, 2.25, 4.85], [1.01, 4.56, 2.45]]}}, "density": {"method": "The volume that VASP's r²SCAN+rVV10 gave after the learned potential's quench.", "known_error": "It was 4% from the measured density (root mean square) in 45 oxide glasses and dense films.", "g_per_cm3": 8.93}, "thermal_conductivity": {"method": "Calculated by the harmonic theory of Allen and Feldman, in r²SCAN+rVV10 without spin, by our plane-wave PAW DFT code. That relaxed the cell's atoms again at its volume, to 0.003 eV/Å, and found its force constants by perturbation theory, at 500 eV and Γ. They were interpolated to 4×4×4 wavevectors, with the long-ranged forces of the Born charges. A mode's diffusivity sums its couplings to the others by the heat flux, and we gave that sum's delta function a Gaussian's standard deviation of 1.1 meV, which is four spacings of the lower half of the modes. The modes have Bose–Einstein statistics, and the structure is frozen at every temperature. Anharmonicity, the long free paths of sound waves, any electrons' heat and a film's interfaces are left out.", "known_error": "It usually reads low, and it failed its check on films. For about 55 bulk oxide glasses at room temperature, it gave a median 0.8 of the measured value, and 0.65 to 1.1 for eight in ten. About a quarter of those were measured as diffusivities, which we multiplied by our own heat capacities. For 19 oxide and nitride films the median was 0.8 too, but that range was 0.5 to 1.6, and it predicted the changes between one laboratory's films no better than assuming none. In–Zn and In–Ga–Zn oxides read 0.45 to 0.75, and no oxide of Hf or Zr could be checked. Other temperatures are nearly unchecked, and the cold values can be much lower still, as Si₃N₄'s was at 100 K.", "at_300_k_w_per_m_k": 0.792, "along_x_y_and_z_at_300_k_w_per_m_k": [0.801, 0.812, 0.764], "by_temperature_w_per_m_k": {"100 K": 0.393, "150 K": 0.539, "200 K": 0.651, "250 K": 0.733, "300 K": 0.792, "400 K": 0.866, "500 K": 0.908, "600 K": 0.932}}, "dielectric_response": {"method": "Perturbation theory in r²SCAN+rVV10 by our DFT code, on a shifted 2×2×2 mesh, with the ions' part from the harmonic modes at Γ. One soft mode can dominate that part in a cell.", "known_error": "These weren't themselves checked against measurements. In 356 oxide cells both constants were a median 2% above those of a method in VASP, whose static constant erred by about 25% against measured oxides. That one was 1.6 to 1.8 times too high for five of nine films with much La or Zr, and only 0.4 to 0.6 of the four highest measured constants, those of Nb₂O₅, SrTa₂O₆, LaLuO₃ and a bismuth borate.", "electronic_dielectric_constant": 5.18, "static_dielectric_constant": 22.8, "mean_born_charges_e": {"Hf": 4.9, "N": -3.23, "O": -2.61, "Sc": 3.86}}, "run_times": ["r²SCAN+rVV10 relaxation, perturbation theory with a field and Allen–Feldman sums in our DFT code (103 atoms): 980 s on 16 vCPUs (AMD EPYC)."]}